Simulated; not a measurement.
{"material": "AlN with Ga on 12.5% of the cation sites and Lu on 12.5% of the cation sites, stress-free", "wanted": "its permittivity, stiffness and piezoelectric constants", "series": ["AlN with 6 Ga on cation sites and 6 X on cation sites, in a cell of 48 formula units, stress-free: the element X changes", "AlN with n Ga on cation sites and n Lu on cation sites, in a cell of 48 formula units, stress-free: the number n changes"], "method": "Plane-wave PAW DFT in our DFT code, at 0 K, in a neutral periodic cell of 48 formula units, Al36Ga6Lu6N48, with a smooth cutoff centred at 570 eV (510 in HSE06). Structures were searched with the learned potential PET-MAD, and relaxed on the forces of r²SCAN+rVV10. The cations are in one fixed quasi-random arrangement. The cell's a and c are relaxed, and it keeps its hexagonal shape. Values in r²SCAN, PBEsol, LDA and HSE06 are each relaxed again in that functional, on its own lattice. Gaps are between the last filled and the first empty level on four k-points that include Γ, after a search for lower electronic states. Optical permittivities and Born charges are by perturbation theory, on k-points that our DFT code refines. The ions' harmonic response, the stiffness and the Berry phases are by finite differences on the k-point (¼, ¼, ¼), and in HSE06 on those four points.", "definitions": "Permittivities are relative and at fixed strain, stiffnesses are at fixed field, and piezoelectric constants are the proper ones. All are those of one domain, with no part from moving walls, hopping defects or a change of phase. Axis 3 is c, from a cation to the anion that it bonds along c, and the tensors are averaged about it. d33f = e33/C33 and e31f = e31 − e33·C13/C33 are a clamped film's, kt² = e33²/(e33² + ε₀·ε33·C33), and the sound speed is the longitudinal one at open circuit. The effective polar frequency is that at which one vibration with all the Born charges' strength would give the ions' part of the permittivity. The shifts are means along axis 3, for a field or a strain along it, and linearity is tested only there. Coordinations are Hoppe's effective ones.", "known_errors": ["Mean errors of r²SCAN+rVV10 against measurements at room temperature, with marks that were set beforehand: undoped wurtzites' stiffness, 5% on 15 values (mark 10%); undoped wurtzites' piezoelectric constants, 17% on 6 values (mark 20%); undoped wurtzites' static permittivity, 8% on 5 values (mark 15%); AlScN's stiffness, 5% on 14 values (mark 10%) and 8% on 6 changes with doping (mark 50%); AlScN's piezoelectric constants e, 10% on 11 values (mark 20%) and 22% on 2 changes with doping (mark 50%); AlScN's piezoelectric constants d, 13% on 7 values (mark 30%); d33 in wurtzite alloys other than AlScN, 57% on 4 values (mark 30%), which misses; their gain in d33, 37% on 6 changes with doping (mark 50%); AlN alloys' coupling, 36% on 7 values (mark 30%) and 65% on 2 changes with doping (mark 50%), which misses; AlN alloys' sound speed, 6% on 5 values (mark 7%) and 20% on 3 changes with doping (mark 50%); AlN alloys' static permittivity, 19% on 8 values (mark 20%); wurtzites' optical permittivity, 12% on 11 values (mark 10%) and 37% on 5 changes with doping (mark 50%), which misses.", "For AlN and its alloys alone, the sizes were off by these amounts: static permittivity −35 to +15% (9 values); constants e −13 to +24% (14 values); constants d −22 to +28% (9 values); coupling −4 to +94% (7 values); stiffness −16 to +14% (19 values); optical permittivity −6 to −3% (3 values).", "Most alloys' measured values are films' or resonators', and laboratories differ by up to about half, so that error may not all be the method's. Strained films, GaN's piezoelectric constants and hosts other than AlN, GaN and ZnO weren't checked against measurements.", "Against denser k-meshes, in three alloys, the semilocal permittivities, stiffnesses and e33 moved by 0.2% at most, and the shears' e by under 2%.", "In 8 polar cells VASP, along our DFT code's patterns of shifts, differed on average by 12.6% in the ions' part of ε33, 1.2% in e33 and 0.3% in C33.", "In 12 nitride alloys, the standard deviation between two or three quasi-random arrangements was 0 to 8% in e33, 1 to 12% in d33f and 0 to 5% in ε33."], "phases": {"wurtzite": {"static_permittivity_33": {"r²SCAN+rVV10": 10.3, "r²SCAN": 10.33, "PBEsol": 10.96, "LDA": 10.66, "HSE06": 10.29}, "static_permittivity_11": {"r²SCAN+rVV10": 8.64, "r²SCAN": 8.67, "PBEsol": 9.17, "LDA": 8.95, "HSE06": 8.55}, "optical_permittivity_33": {"r²SCAN+rVV10": 4.85, "r²SCAN": 4.83, "PBEsol": 5.29, "LDA": 5.19, "HSE06": 4.69}, "optical_permittivity_11": {"r²SCAN+rVV10": 4.68, "r²SCAN": 4.66, "PBEsol": 5.09, "LDA": 5.0, "HSE06": 4.53}, "e33_C_per_m2": {"r²SCAN+rVV10": 1.61, "r²SCAN": 1.55, "PBEsol": 1.65, "LDA": 1.71, "HSE06": 1.63}, "e31_C_per_m2": {"r²SCAN+rVV10": -0.62, "r²SCAN": -0.59, "PBEsol": -0.64, "LDA": -0.66, "HSE06": -0.62}, "e15_C_per_m2": {"r²SCAN+rVV10": -0.33, "r²SCAN": -0.31, "PBEsol": -0.34, "LDA": -0.36, "HSE06": -0.33}, "d33_pm_per_V": {"r²SCAN+rVV10": 7.5, "r²SCAN": 7.2, "PBEsol": 8.6, "LDA": 8.6, "HSE06": 7.8}, "d31_pm_per_V": {"r²SCAN+rVV10": -3.1, "r²SCAN": -3.0, "PBEsol": -3.6, "LDA": -3.6, "HSE06": -3.2}, "d15_pm_per_V": {"r²SCAN+rVV10": -3.2, "r²SCAN": -3.0, "PBEsol": -3.7, "LDA": -3.7, "HSE06": -3.2}, "d33f_pm_per_V": {"r²SCAN+rVV10": 5.13, "r²SCAN": 4.95, "PBEsol": 5.68, "LDA": 5.64, "HSE06": 5.28}, "e31f_C_per_m2": {"r²SCAN+rVV10": -1.23, "r²SCAN": -1.17, "PBEsol": -1.3, "LDA": -1.36, "HSE06": -1.25}, "thickness_coupling_kt2_percent": {"r²SCAN+rVV10": 8.3, "r²SCAN": 7.7, "PBEsol": 8.8, "LDA": 9.3, "HSE06": 8.6}, "C33_GPa": {"r²SCAN+rVV10": 313, "r²SCAN": 313, "PBEsol": 290, "LDA": 304, "HSE06": 309}, "C11_GPa": {"r²SCAN+rVV10": 343, "r²SCAN": 342, "PBEsol": 321, "LDA": 337, "HSE06": 342}, "C12_GPa": {"r²SCAN+rVV10": 139, "r²SCAN": 135, "PBEsol": 134, "LDA": 142, "HSE06": 138}, "C13_GPa": {"r²SCAN+rVV10": 119, "r²SCAN": 116, "PBEsol": 117, "LDA": 124, "HSE06": 119}, "C44_GPa": {"r²SCAN+rVV10": 101, "r²SCAN": 102, "PBEsol": 93, "LDA": 97, "HSE06": 102}, "sound_speed_along_c_km_per_s": {"r²SCAN+rVV10": 8.41, "r²SCAN": 8.4, "PBEsol": 8.14, "LDA": 8.25, "HSE06": 8.38}, "gap_eV": {"r²SCAN+rVV10": 3.9, "r²SCAN": 3.9, "PBEsol": 3.27, "LDA": 3.51, "HSE06": 4.68}, "lattice_constants_A": {"r²SCAN+rVV10": [3.187, 5.069], "r²SCAN": [3.192, 5.079], "PBEsol": [3.194, 5.076], "LDA": [3.168, 5.034], "HSE06": [3.193, 5.069]}, "what_explains_them_in_r²SCAN+rVV10": {"c_over_a": 1.59, "mean_u": 0.3833, "least_and_most_buckling_of_a_column_A": [0.45, 0.66], "volume_per_cation_site_A3": 22.3, "density_g_per_cm3": 4.827, "by_element": {"Al": {"coordination": 4.0, "bond_A": 1.901, "bader_charge_e": 2.49, "born_charge_11_33_e": [2.58, 2.71], "shift_against_N_pm_per_MV_per_cm": 0.22, "shift_against_N_pm_per_percent_of_strain": 0.84}, "Lu": {"coordination": 4.0, "bond_A": 2.133, "bader_charge_e": 1.92, "born_charge_11_33_e": [2.81, 3.04], "shift_against_N_pm_per_MV_per_cm": 0.32, "shift_against_N_pm_per_percent_of_strain": 2.52}, "Ga": {"coordination": 4.0, "bond_A": 1.962, "bader_charge_e": 1.64, "born_charge_11_33_e": [2.59, 2.79], "shift_against_N_pm_per_MV_per_cm": 0.26, "shift_against_N_pm_per_percent_of_strain": 0.92}, "N": {"coordination": 3.8, "bond_A": 1.921, "bader_charge_e": -2.32, "born_charge_11_33_e": [-2.61, -2.76]}}, "largest_shear_stress_that_the_held_shape_leaves_GPa": 0.2, "effective_polar_frequency_11_33_per_cm": [621, 559], "ions'_part_of_the_permittivity_33": {"linear": 5.45, "between fields of ±1 MV/cm": 5.45}, "with_the_ions_clamped": {"e33_C_per_m2": -0.54, "C33_GPa": 427}, "ions'_part_of_e33_C_per_m2": {"linear": 2.14, "between strains of ±0.5%": 2.14}}}}, "changes": {"from": "AlN, stress-free", "the wurtzite phase's static permittivity along c": {"r²SCAN+rVV10": 1.15, "r²SCAN": 1.16, "PBEsol": 1.17, "LDA": 1.13, "HSE06": 1.14, "methods_agree_on_the_sign": "yes"}, "the wurtzite phase's e33, in C/m²": {"r²SCAN+rVV10": 0.1, "r²SCAN": 0.09, "PBEsol": 0.06, "LDA": 0.07, "HSE06": 0.1, "methods_agree_on_the_sign": "yes"}, "the wurtzite phase's d33 with its plane clamped, in pm/V": {"r²SCAN+rVV10": 1.21, "r²SCAN": 1.14, "PBEsol": 1.2, "LDA": 1.21, "HSE06": 1.26, "methods_agree_on_the_sign": "yes"}, "the wurtzite phase's thickness coupling kt², in %": {"r²SCAN+rVV10": 1.5, "r²SCAN": 1.3, "PBEsol": 1.2, "LDA": 1.4, "HSE06": 1.5, "methods_agree_on_the_sign": "yes"}, "the wurtzite phase's C33, in GPa": {"r²SCAN+rVV10": -71, "r²SCAN": -71, "PBEsol": -64, "LDA": -67, "HSE06": -72, "methods_agree_on_the_sign": "yes"}}, "r²SCAN+rVV10_structure_of_the_wurtzite_phase": {"cell_A": [[9.562, 0.0, 0.0], [0.0, 11.041, 0.0], [0.0, 0.0, 10.139]], "fractional_positions": {"Al": "0.9985 0.0069 0.9992; 0.1602 0.2492 0.0006; 0.9990 0.1618 0.2500; 0.1643 0.4102 0.2446; 0.9955 0.0015 0.5006; 0.1580 0.2477 0.4984; 0.9988 0.1670 0.7500; 0.1621 0.4142 0.7554; 0.9992 0.4987 0.9954; 0.0037 0.6730 0.2542; 0.1631 0.9246 0.2557; 0.9961 0.4981 0.5044; 0.1631 0.7568 0.5058; 0.9930 0.6636 0.7455; 0.1633 0.9243 0.7464; 0.3294 0.1681 0.2563; 0.5030 0.4046 0.2530; 0.5064 0.2452 0.4980; 0.3347 0.4935 0.9999; 0.5038 0.7558 0.9939; 0.4996 0.9260 0.2512; 0.5014 0.7569 0.5101; 0.5012 0.9202 0.7495; 0.8368 0.2434 0.9959; 0.6707 0.1584 0.2575; 0.6709 0.9972 0.5001; 0.8342 0.2491 0.5050; 0.6734 0.1613 0.7441; 0.8348 0.4147 0.7521; 0.6650 0.5036 0.9924; 0.8340 0.7499 0.9953; 0.8398 0.9188 0.2487; 0.6712 0.4994 0.5105; 0.8337 0.7510 0.5054; 0.6690 0.6697 0.7514; 0.8350 0.9172 0.7493", "Lu": "0.1555 0.7541 0.9899; 0.5064 0.2462 0.9993; 0.3328 0.6674 0.2418; 0.3312 0.4962 0.4970; 0.8376 0.4129 0.2442; 0.6681 0.6719 0.2475", "Ga": "0.3299 0.0033 0.0021; 0.3333 0.0015 0.4997; 0.3288 0.1667 0.7463; 0.5022 0.4164 0.7502; 0.3346 0.6674 0.7555; 0.6729 0.9949 0.0008", "N": "0.0014 0.0024 0.1892; 0.1616 0.2456 0.1901; 0.9954 0.1642 0.4396; 0.1436 0.4068 0.4310; 0.9967 0.0031 0.6881; 0.1597 0.2527 0.6868; 0.0000 0.1690 0.9377; 0.1644 0.4144 0.9427; 0.0205 0.5143 0.1814; 0.1528 0.7663 0.2010; 0.9991 0.6659 0.4462; 0.1594 0.9205 0.4445; 0.0005 0.4981 0.6924; 0.1595 0.7542 0.6996; 0.9772 0.6535 0.9277; 0.1605 0.9373 0.9303; 0.3305 0.0048 0.1991; 0.5031 0.2386 0.2123; 0.3303 0.1733 0.4445; 0.5221 0.4077 0.4399; 0.3337 0.9967 0.6912; 0.5059 0.2455 0.6898; 0.3163 0.1673 0.9373; 0.5017 0.4289 0.9374; 0.3360 0.4739 0.1911; 0.5003 0.7746 0.1761; 0.3333 0.6864 0.4548; 0.5058 0.9184 0.4404; 0.3263 0.4970 0.7061; 0.5035 0.7542 0.6978; 0.3468 0.6596 0.9528; 0.4990 0.9195 0.9356; 0.6701 0.9977 0.1961; 0.8325 0.2287 0.1834; 0.6729 0.1618 0.4460; 0.8322 0.4162 0.4580; 0.6689 0.9965 0.6880; 0.8350 0.2500 0.6919; 0.6876 0.1556 0.9277; 0.8320 0.4119 0.9457; 0.6489 0.4915 0.1764; 0.8525 0.7594 0.1821; 0.6652 0.6671 0.4617; 0.8348 0.9139 0.4394; 0.6724 0.5032 0.6979; 0.8333 0.7526 0.6915; 0.6678 0.6712 0.9425; 0.8423 0.9132 0.9376"}}, "run_times": ["one phase's search with PET-MAD, and its r²SCAN+rVV10 relaxations in our DFT code, 2 runs (96 atoms): 136 to 214 s each on 8 vCPUs (AMD EPYC).", "r²SCAN+rVV10 relaxations and responses to fields and strains, for 1 phase, in our DFT code (96 atoms): 849 s on 16 vCPUs (AMD EPYC).", "the phases relaxed again in r²SCAN, in our DFT code, with steps from PET-MAD (96 atoms): 63 s on 8 vCPUs (Intel Xeon).", "r²SCAN relaxations and responses to fields and strains, for 1 phase, in our DFT code (96 atoms): 717 s on 16 vCPUs (Intel Xeon).", "the phases relaxed again in PBEsol, in our DFT code, with steps from PET-MAD (96 atoms): 63 s on 8 vCPUs (Intel Xeon).", "PBEsol relaxations and responses to fields and strains, for 1 phase, in our DFT code (96 atoms): 570 s on 16 vCPUs (Intel Xeon).", "the phases relaxed again in LDA, in our DFT code, with steps from PET-MAD (96 atoms): 44 s on 8 vCPUs (AMD EPYC).", "LDA relaxations and responses to fields and strains, for 1 phase, in our DFT code (96 atoms): 1,011 s on 16 vCPUs (Intel Xeon).", "HSE06 relaxations and responses to fields and strains, for 1 phase, in our DFT code (96 atoms): 6,115 s on 16 vCPUs (AMD EPYC)."]}